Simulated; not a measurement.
{"formula": "SiC", "space_group": "F-43m", "property": "a dopant's or impurity's charge states, levels and formation energy", "of": {"defect": "Sb on Si's site"}, "series": ["Guests on Si's site in SiC (F-43m)", "Sb on Si's site in different crystals"], "results": {"r²SCAN": {"method": {"name": "r²SCAN supercell at one k-point, searched from several starting structures in PBEsol, corrected for its size, and set against HSE06's band edges, with the energies of the states that are stable or nearly so from a larger supercell of 144 atoms", "program": "VASP 6.6.1 for the supercells and the alignment of the band edges, and our DFT code for the host's permittivities, gap in HSE06 and competing phases, with our own scripts for the search, the relaxations and the size correction", "known_error": "As it's run here, 16 levels of single donors were 0.12 eV from measured ones on average, or 39% of their mean depth. It gave no value for 4 more, which may be the harder ones. The tests of the method as it's run here weren't blind: the calculation, and our rules for which values count, were refined after results on those cases had been seen, though nothing was fitted to them. With earlier builds and no larger supercell, a blind test missed our pass mark on 20 donors, whose depths were 0.15 eV from measured ones on average (75% of the mean depth). Formation energies were checked only for 8 interstitial 3d metals in Si, and were 0.43 eV (16%) from measured ones on average, and mostly too low.", "formation_energies": "They are VASP's, all lowered by 0.02 eV, which is our DFT code's difference from it on single points at a charge of +1, each with its own elements. That is because VASP's PAW files here are lighter."}, "values": {"host_band_gap_in_HSE06_eV": 2.23, "stable_charges": [1, 0], "further_charges_may_be_stable": true, "transition_levels": [{"charges": "+1/0", "rests_on": "a hydrogen-like model with r²SCAN's band mass", "above_valence_band_eV": 2.19, "below_conduction_band_eV": 0.04, "kind": "shallow donor"}], "formation_energy_with_fermi_level_at_valence_band_top_eV": {"+1": 1.42, "0": 3.6}, "formation_energy_with_fermi_level_in_mid_gap_eV": 2.53, "growth_for_these_energies": {"favours_the_defect": "most", "chemical_potentials_from_elements_at_0_K_eV": {"Sb": 0.0, "Si": -0.59}, "in_equilibrium_with": ["elemental C", "elemental Sb"]}}, "bader_charges": {"method": "Bader's partition of r²SCAN's density in our DFT code, on VASP's structures and spins, in units of e. They are usually much smaller than formal charges.", "by_the_cell's_charge": {"+1": {"guest": 1.76, "atom_that_it_replaces": 2.89, "nearest_neighbours": [{"element": "C", "count": 4, "mean_charge": -2.47, "in_the_perfect_crystal": -2.89}]}}}, "second_code": {"method": "Our DFT code repeated the stable states in r²SCAN as single points on VASP's structures and spins, with its own PAW files and its own energies of the elements. It then searched each for a lower electronic state, with the spin free and the atoms held. The structures, the band edges, any change in a larger supercell and any hydrogen-like estimate are taken from the first calculation, so those aren't checked.", "formation_energy_from_the_elements_in_mid_gap": {"VASP_eV": 3.14, "dft_eV": 3.12, "difference_as_percent": -0.7}, "search_by_charge": {"+1": "It found no state more than 0.05 eV lower."}}}, "HSE06": {"method": {"name": "HSE06 supercell at one k-point, with the atoms relaxed from where r²SCAN left them after a search in PBEsol, and corrected for its size, with r²SCAN's changes of energy in a larger supercell of 144 atoms", "program": "Our DFT code, after the semilocal runs in VASP 6.6.1, with our own scripts for the search, the relaxations and the size correction", "known_error": "As it's run here, 19 levels of single donors were 0.10 eV from measured ones on average, or 32% of their mean depth. It gave no value for 1 more, which may be the harder ones. The tests of the method as it's run here weren't blind: the calculation, and our rules for which values count, were refined after results on those cases had been seen, though nothing was fitted to them. With an earlier build of VASP, no larger supercell and the atoms held, a blind test missed our pass mark on 20 donors, whose depths were 0.13 eV from measured ones on average (59% of the mean depth)."}, "values": {"host_band_gap_eV": 2.23, "stable_charges": [1, 0], "further_charges_may_be_stable": true, "transition_levels": [{"charges": "+1/0", "rests_on": "a hydrogen-like model with r²SCAN's band mass", "above_valence_band_eV": 2.19, "below_conduction_band_eV": 0.04, "kind": "shallow donor"}]}}, "DD-RSH-CAM": {"method": {"name": "DD-RSH-CAM supercell at one k-point, with the atoms relaxed from where r²SCAN left them after a search in PBEsol, and corrected for its size, with r²SCAN's changes of energy in a larger supercell of 144 atoms", "program": "Our DFT code, after the semilocal runs in VASP 6.6.1, with our own scripts for the search, the relaxations and the size correction", "known_error": "As it's run here, 20 levels of single donors were 0.15 eV from measured ones on average, or 50% of their mean depth, and mostly too deep. The tests of the method as it's run here weren't blind: the calculation, and our rules for which values count, were refined after results on those cases had been seen, though nothing was fitted to them. With an earlier build of VASP, no larger supercell and the atoms held, a blind test missed our pass mark on 17 donors, whose depths were 0.19 eV from measured ones on average (79% of the mean depth)."}, "values": {"host_band_gap_eV": 2.44, "stable_charges": [1, 0], "further_charges_may_be_stable": true, "transition_levels": [{"charges": "+1/0", "rests_on": "a hydrogen-like model with r²SCAN's band mass", "above_valence_band_eV": 2.4, "below_conduction_band_eV": 0.04, "kind": "shallow donor"}]}}}, "agreement": "The functionals r²SCAN, HSE06 and DD-RSH-CAM agree that this defect can turn positive (a donor level), and that it is stable at a charge of +1 and 0. A level counts here however deep it is, and needn't dope the crystal. Further charges may be stable in each. The one level that can be compared is (+1/0): r²SCAN, HSE06 and DD-RSH-CAM make it shallow by the same hydrogen-like model, and differ by under 1% of the gap. These results aren't independent: the hybrids start from r²SCAN's structures and spins, or from each other's, and try no other charge, and r²SCAN takes HSE06's band edges.", "formation_energy_from_the_elements_in_mid_gap": {"about": "The guest comes from its element at 0 K, and any atom that it replaces returns to its own, so no compound limits their chemical potentials. The Fermi level is in the middle of HSE06's gap, and each method has its own lowest charge there. The elements have r²SCAN's structures and magnetic orders in each method, but for weak moments and moves worth under 0.05 eV, and any change that r²SCAN found in a larger supercell is added in each. Unless it's noted otherwise, the r²SCAN and rev-vdW-DF2 values are VASP's, shifted by our DFT code's difference from it on single points in r²SCAN. The HSE06 value comes from the same code and supercells as its levels, with no dispersion forces. The rev-vdW-DF2 value comes from single points in VASP on r²SCAN's structures and spins, at each charge within 0.5 eV of the lowest in r²SCAN. HSE06's and rev-vdW-DF2's formation energies haven't been checked against measurements.", "r²SCAN": {"program": "VASP, shifted towards our DFT code", "charge": 1, "energy_eV": 3.12}, "HSE06": {"program": "our DFT code", "charge": 1, "energy_eV": 3.08, "by_charge_with_fermi_level_at_valence_band_top_eV": {"+1": 1.96}}, "rev-vdW-DF2": {"program": "VASP, shifted towards our DFT code", "charge": 1, "energy_eV": 3.27}, "agreement": {"on_the_sign": "they agree", "spread_eV": 0.19, "spread_as_percent_of_the_mean_size": 6}}, "explaining_quantities": {"about": "These are for the first supercell, and the charges that came out stable, except those whose energy is only an estimate. Each functional relaxes from the last one's structure, and stops once it's predicted to gain under 8 meV more (16 in r²SCAN, after its first step), so distances may be a few hundredths of an Å off its own minimum, or still the last one's. One k-point can split bonds that should be equal, by as much as 6% for a soft centre in a narrow gap, and so a splitting of that size doesn't show a real distortion. A guest's move off its site may be false too. Orbitals are Kohn–Sham ones at the supercell's one k-point, which misses the band edges, and count from that functional's own valence-band top with no correction for the cell's charge, so they aren't transition levels. The nearest atoms needn't all be bonded.", "host_band_edges_on_r²SCAN's_structure_with_the_mean_potentials_aligned": {"r²SCAN": {"valence_band_top_eV": 0.0, "conduction_band_bottom_eV": 1.72}, "HSE06": {"valence_band_top_eV": -0.49, "conduction_band_bottom_eV": 1.74}}, "host_static_permittivity_in_r²SCAN_principal_values": [9.9, 9.9, 9.9], "r²SCAN": {"moments_and_shares": "within VASP's atomic spheres", "nearest_atoms_of_the_replaced_atom_Å": {"C": [1.89, 1.89, 1.89, 1.89]}, "by_charge": {"+1": {"no_atom_moved_in_this_functional": true, "nearest_atoms_Å": {"C": [2.07, 2.07, 2.07, 2.07]}, "guest_off_its_site_Å": 0.0, "largest_move_of_a_host_atom_Å": 0.18, "the_cell's_moment_μB": 0, "highest_filled_orbital": {"eV": -0.18, "percent_on_the_guest": 1}, "lowest_empty_orbital": {"eV": 2.32, "percent_on_the_guest": 6}}}}, "HSE06": {"moments_and_shares": "Hirshfeld's and Voronoi's, in our DFT code", "nearest_atoms_of_the_replaced_atom_Å": {"C": [1.89, 1.89, 1.89, 1.89]}, "by_charge": {"+1": {"nearest_atoms_Å": {"C": [2.05, 2.05, 2.05, 2.05]}, "guest_off_its_site_Å": 0.0, "largest_move_of_a_host_atom_Å": 0.16, "the_cell's_moment_μB": 0, "highest_filled_orbital": {"eV": -0.2, "percent_on_the_guest": 0}, "lowest_empty_orbital": {"eV": 2.86, "percent_on_the_guest": 2}}}}, "DD-RSH-CAM": {"moments_and_shares": "Hirshfeld's and Voronoi's, in our DFT code", "nearest_atoms_of_the_replaced_atom_Å": {"C": [1.89, 1.89, 1.89, 1.89]}, "by_charge": {"+1": {"nearest_atoms_Å": {"C": [2.05, 2.05, 2.05, 2.05]}, "guest_off_its_site_Å": 0.0, "largest_move_of_a_host_atom_Å": 0.17, "the_cell's_moment_μB": 0, "highest_filled_orbital": {"eV": -0.21, "percent_on_the_guest": 0}, "lowest_empty_orbital": {"eV": 3.09, "percent_on_the_guest": 2}}}}}, "structure": {"host": {"relaxed_in": "r²SCAN", "relaxed_by": "our DFT code", "cell": {"a": 4.357}, "sites": [["Si", "4a", 0, 0, 0], ["C", "4c", 0.25, 0.25, 0.25]], "starting_structure": "a measured one from the Crystallography Open Database"}, "defect_in_r²SCAN": {"supercell_vectors_Å": [[0.0, -4.357, 8.713], [8.713, 0.0, 4.357], [-4.357, 8.713, 0.0]], "the_16_nearest_atoms_from_the_guest_by_charge_Å": {"+1": [["C", 1.19, 1.19, 1.19], ["C", -1.19, -1.19, 1.19], ["C", 1.19, -1.19, -1.19], ["C", -1.19, 1.19, -1.19], ["Si", -0.01, -2.22, -2.22], ["Si", -2.22, 0.01, 2.22], ["Si", -2.22, -2.22, 0.0], ["Si", 2.22, 2.22, -0.01], ["Si", 0.0, 2.22, 2.22], ["Si", 2.22, 0.0, -2.22], ["Si", 0.0, -2.22, 2.22], ["Si", -2.22, 0.0, -2.22], ["Si", 2.22, -2.22, 0.0], ["Si", 2.22, 0.0, 2.22], ["Si", -2.22, 2.22, 0.01], ["Si", 0.01, 2.22, -2.22]]}}}, "notes": {"on all the methods": ["Charges from +1 to −1 were calculated, in a supercell of 72 atoms whose images lie 9.7 Å apart. There, at one mean-value k-point, away from Γ, VASP relaxed 13 defect structures with PBEsol, and then, with r²SCAN, the best at each charge that the defect held. A relaxation stops, often at its first step in the second functional, once it is predicted to gain under 4 meV more in the first or 8 meV in the second (16 after its first step), and that gain is counted. One that runs out of steps may have up to 50 meV left. The size correction (after Kumagai and Oba) uses a static permittivity of 9.9. Of the structures in PBEsol, 4 began from random distortions, at a charge of +1. Where PBEsol left other forms near the best there, the lowest few were relaxed in r²SCAN too. That stage found no clearly lower state that is counted.", "At a charge of −1 the extra electrons spread widely from each of the search's usual starting structures that settled in PBEsol, whose conduction band lies too low. So three distorted starting structures were relaxed again at a k-point where that band lies 0.87 eV higher. None gave a settled structure with those electrons localised in the gap. A DX centre isn't ruled out.", "Only the nearest neighbours are listed, so longer bonds may be left out.", "Every value leaves out spin–orbit coupling, which in r²SCAN hardly changes the host's gap.", "The host was relaxed with its symmetry kept. On a coarser k-mesh that both codes took, VASP's gap with the supercell's PAW files differs from our DFT code's in HSE06 by +0.004 eV (+0.2%), and in DD-RSH-CAM by +0.025 eV (+1.0%).", "DD-RSH-CAM's share of exact exchange comes from the electronic permittivity in r²SCAN, and wasn't made self-consistent. Fitted to the screening in the random-phase approximation on r²SCAN's bands, its inverse range is 1.45 Å⁻¹.", "The search can still miss a lower structure. In 91 settled defects of a random sample, twelve further random starting structures at each charge that they held lowered the least energy at some Fermi level by over 0.1 eV in 11, in r²SCAN's first supercell. The median of those falls was 0.4 eV (17% of the gap), and the largest 1.9 eV. Counting unstable charges too, 27 of 424 states fell by over 0.1 eV. This record's values include no such further random structures.", "To scale any error here, 0.1 eV is 4.5% of this crystal's gap in HSE06. The tests and other runs of ours that the methods' notes cite mostly used earlier builds of the programs."], "on r²SCAN": ["Aligned by the mean electrostatic potential, HSE06's valence-band top lies 0.49 eV below r²SCAN's, and its conduction-band bottom 0.01 eV above r²SCAN's, whose gap is 1.72 eV with the supercell's settings. Unless it is said below, a deep level stays put while those edges move, so its depth changes by that edge's shift.", "With r²SCAN, VASP also relaxed the states that are stable or nearly so in a larger supercell, of 144 atoms whose images lie 12.7 Å apart, and corrected them likewise. That changed their energies by −0.02 eV at +1. The results include those changes, while the structures are the first cell's. Any other charge takes the change of the nearest one that was repeated. Counting from the valence-band top, the first cell alone gave (+1/0) shallow, about 0.041 eV from the conduction-band bottom by a hydrogen-like model.", "The level (+1/0) is shallow: no deeper state of its electron was found by a search that began in PBEsol, and a hydrogen-like model with a calculated band mass of 0.29 free-electron masses binds it by roughly 0.041 eV.", "At a charge of +1, it has 4 C at 2.07 Å, where Si had 4 C at 1.89 Å.", "The chemical potentials rest on energies at 0 K in r²SCAN, by our DFT code, of the elements, the host and any competing phases, each relaxed within its symmetry and searched for lower magnetic states in small cells. Those phases were picked from lists of known and predicted crystals by earlier calculations and learned potentials' estimates, so one may have been missed. Unmeasured cells that seem to be only the host with a little of the guest weren't counted."], "on HSE06": ["Our DFT code then relaxed the perfect cell and two of the defect's structures in HSE06, on the same lattice. The perfect cell's atoms hardly moved. The valence-band top is the perfect cell's highest level, moved by HSE06's step from its k-point to the true top, and the gap of 2.2 eV is HSE06's by our DFT code.", "At each structure's end our DFT code searched for a lower electronic state, with the net spin free. The atoms were held in that search, so it can miss a state that is lower only once they have moved. For the states that count it found none more than 0.03 eV lower.", "With r²SCAN, VASP also relaxed the states that are stable or nearly so in a larger supercell, of 144 atoms whose images lie 12.7 Å apart, and corrected them likewise. That changed their energies by −0.02 eV at +1. HSE06 wasn't run in that cell, and its energies at those charges are given the same changes. Any other charge takes the change of the nearest one that was repeated.", "As the Fermi level rises through the gap, the defect's charge goes from +1 to 0. (+1/0) is shallow: no deeper state of its electron was found, and a hydrogen-like model with a calculated band mass of 0.29 free-electron masses binds it by roughly 0.041 eV. No negative state was found to be stable in the gap.", "Counting from the valence-band top, the study from r²SCAN's energies, in the same gap, has (+1/0) shallow, about 0.041 eV from the conduction-band bottom by a hydrogen-like model.", "At a charge of +1, it has 4 C at 2.05 Å, where Si had 4 C at 1.89 Å.", "In HSE06 some of the charge is in a band at a charge of 0, so that state is left out.", "The defect's own relaxation in HSE06 gained 0.01 eV at +1.", "These further numbers aren't settled. A state at a charge of 0 isn't counted, since some of the charge is in a band. If it is counted, then by HSE06's own states, at +1 and 0, (+1/0) lies 0.30 eV inside the conduction band. The energy of so spread an electron depends on the cell. At its one k-point, the perfect crystal's lowest empty level lies 0.73 eV above the conduction-band bottom, and the electron gains up to 0.18 eV by exchange with itself.", "A shallow level's depth isn't the hybrid's own, since the model takes the mass and permittivity that the study in r²SCAN used."], "on DD-RSH-CAM": ["Our DFT code then relaxed the perfect cell and two of the defect's structures in DD-RSH-CAM, on the same lattice. The perfect cell's atoms hardly moved. The valence-band top is the perfect cell's highest level, moved by DD-RSH-CAM's step from its k-point to the true top, and the gap of 2.4 eV is DD-RSH-CAM's by our DFT code. DD-RSH-CAM's share of exact exchange falls from 100% at short range to 15% at long range, which is the inverse of the crystal's electronic permittivity, and is half way between at 0.3 Å.", "At each structure's end our DFT code searched for a lower electronic state, with the net spin free. The atoms were held in that search, so it can miss a state that is lower only once they have moved. For the states that count it found none more than 0.03 eV lower.", "With r²SCAN, VASP also relaxed the states that are stable or nearly so in a larger supercell, of 144 atoms whose images lie 12.7 Å apart, and corrected them likewise. That changed their energies by −0.02 eV at +1. DD-RSH-CAM wasn't run in that cell, and its energies at those charges are given the same changes. Any other charge takes the change of the nearest one that was repeated.", "As the Fermi level rises through the gap, the defect's charge goes from +1 to 0. (+1/0) is shallow: no deeper state of its electron was found, and a hydrogen-like model with a calculated band mass of 0.29 free-electron masses binds it by roughly 0.041 eV. No negative state was found to be stable in the gap.", "Counting from the valence-band top, the study from r²SCAN's energies, in HSE06's gap of 2.2 eV, has (+1/0) shallow, about 0.041 eV from the conduction-band bottom by a hydrogen-like model.", "At a charge of +1, it has 4 C at 2.05 Å, where Si had 4 C at 1.89 Å.", "In DD-RSH-CAM some of the charge is in a band at a charge of 0, so that state is left out.", "The defect's own relaxation in DD-RSH-CAM gained 0.00 eV at +1.", "These further numbers aren't settled. A state at a charge of 0 isn't counted, since some of the charge is in a band. If it is counted, then by DD-RSH-CAM's own states, at +1 and 0, (+1/0) lies 0.16 eV inside the conduction band. The energy of so spread an electron depends on the cell. At its one k-point, the perfect crystal's lowest empty level lies 0.74 eV above the conduction-band bottom, and the electron gains up to 0.31 eV by exchange with itself.", "A shallow level's depth isn't the hybrid's own, since the model takes the mass and permittivity that the study in r²SCAN used."]}, "run_times": ["HSE06 single point, with a search for lower states, in our DFT code (72 atoms): 85 s on 8 vCPUs (AMD EPYC).", "HSE06 relaxation, with a search for lower states, in our DFT code (72 atoms): 34 s on 8 vCPUs (AMD EPYC).", "HSE06 band edges of the host in our DFT code (2 atoms): 5 s on 16 vCPUs (AMD EPYC).", "HSE06 relaxation, with a search for lower states, in our DFT code, 2 runs (72 atoms): 14 to 18 s each on one H200.", "DD-RSH-CAM single point, with a search for lower states, in our DFT code (72 atoms): 107 s on 8 vCPUs (AMD EPYC).", "DD-RSH-CAM relaxation, with a search for lower states, in our DFT code (72 atoms): 48 s on 8 vCPUs (AMD EPYC).", "DD-RSH-CAM band edges of the host in our DFT code (2 atoms): 7 s on 16 vCPUs (AMD EPYC).", "DD-RSH-CAM relaxation, with a search for lower states, in our DFT code, 2 runs (72 atoms): 16 to 31 s each on one H200.", "HSE06 single point of a reference in our DFT code, 2 runs (2 atoms): 7 to 23 s each on 8 vCPUs (AMD EPYC).", "r²SCAN single point, with a search for lower states, in our DFT code, 2 runs (72 atoms): 30 to 36 s each on 8 vCPUs (AMD EPYC, Intel Xeon).", "r²SCAN single point of a reference in our DFT code, 2 runs (2 atoms): 2 to 5 s each on 8 vCPUs (AMD EPYC)."]}